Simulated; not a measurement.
{"formula": "La2CoPtO6", "space_group": "R-3", "property": "orbital make-up of the electronic states", "method": {"name": "r²SCAN+U (U = 2.3 eV on Co), with Löwdin's projections of the states", "program": "our DFT code", "known_error": "In our tests on eleven compounds of Cr to Ni, VASP's U, which acts on other orbitals than our DFT code's, gave the d states 1 to 9 points more of the valence edge, in one made the lowest empty state another band's, and moved the d states' centre up by up to 0.4 eV and the anion's p down by up to 0.6 in the five where those were compared, while another choice of orbitals often changes a share by 10 to 60% of itself."}, "notes": ["Our DFT code projects the states on free atoms' orbitals, made orthogonal by Löwdin's method, and our own script averages over energy, so counts and shares are approximate.", "A shell's centre is the mean energy of the middle 80% of its filled states, over all its element's atoms, and its marks are the means around their 10% and 90% points. Its count includes its share of the bonds, so a formally empty shell has one too.", "What a shell has below the lowest energy that is counted, as in the 2s bands of N, O and F, is left out, so its count can be short.", "Energies are from the valence-band top, and states are counted down to −12 eV. A shell may have gaps between its marks, so its centre is a mean and needn't be a level. Weight in a distant band can pull a mark far out, and the centre too.", "The U lowers the filled states of the shell that it acts on and raises the empty ones, so these figures depend on its size.", "The shares of the highest filled and the lowest empty state are means over any states that are degenerate with them. Those within 0.3 eV can differ, since a flatter band nearby can outweigh that state.", "The rest of the states lies in shells that aren't named, such as most elements' outer s, or in no orbital, as between the atoms. Most metals' empty p shells aren't projected on, so their neighbours' counts and shares take in part of that weight.", "The d shell of La is wide enough to take in part of the neighbours' states, so its weight in the filled states can be too high.", "The f shell of La is empty in the free atom, so its count is mixed in from other states, and its weight in the filled states depends much on the projection.", "These states are calculated without spin–orbit coupling, which would split Pt 5d.", "The remaining notes are on the crystal's structure and ground state.", "In our tests on oxides, the gap in r²SCAN with a U missed measured ones by 0.5 eV on average, and was about as often too wide as too narrow.", "r²SCAN+U can choose the wrong magnetic order, or give one to a crystal that really has none."], "caution": "The crystal's structure or ground state is in some doubt; see the notes after the results.", "values": {"filled_shells": {"La 5d": {"electrons_per_atom": 1.1, "centre_eV": -3.55, "lower_mark_eV": -5.9, "upper_mark_eV": -1.0}, "La 4f": {"electrons_per_atom": 0.2, "centre_eV": -2.63, "lower_mark_eV": -5.2, "upper_mark_eV": -0.7}, "Co 3d": {"electrons_per_atom": 7.1, "centre_eV": -2.92, "lower_mark_eV": -5.6, "upper_mark_eV": -0.5}, "Pt 5d": {"electrons_per_atom": 7.6, "centre_eV": -3.81, "lower_mark_eV": -6.4, "upper_mark_eV": -0.4}, "O 2p": {"electrons_per_atom": 4.9, "centre_eV": -3.25, "lower_mark_eV": -6.0, "upper_mark_eV": -0.9}}, "shares_within_0.3_eV_of_the_valence_band_top_percent": {"O 2p": 45, "Pt 5d": 27, "Co 3d": 21, "La 5d": 3, "La 4f": 1, "the rest": 2}, "shares_within_0.3_eV_of_the_conduction_band_bottom_percent": {"Pt 5d": 43, "O 2p": 30, "Co 3d": 9, "La 5d": 3, "La 4f": 2, "the rest": 13}, "shares_of_the_highest_filled_state_percent": {"O 2p": 42, "Co 3d": 32, "Pt 5d": 20, "La 5d": 3, "the rest": 2}, "shares_of_the_lowest_empty_state_percent": {"Pt 5d": 45, "O 2p": 30, "Co 3d": 3, "La 5d": 2, "La 4f": 2, "the rest": 17}}, "structure": {"cell": {"a": 5.705, "c": 13.333}, "sites": [["La", "6c", 0, 0, 0.2511], ["Co", "3a", 0, 0, 0], ["Pt", "3b", 0, 0, 0.5], ["O", "18f", 0.0037, 0.4188, 0.2492]], "relaxed_in": "r²SCAN+U (U = 2.3 eV on Co)", "starting_structure": "a calculated one from the Alexandria database"}, "ground_state": {"method": "r²SCAN+U", "program": "our DFT code", "energy_above_hull_meV_per_atom": 11, "magnetic_order": "antiferromagnetic"}, "notes_on_the_results": {"notes": ["The remaining notes are on the crystal's structure and ground state.", "The crystal lies 11 meV per atom above another structure of this formula, one from our own calculations in space group P2_1/c.", "The electrons with a U may settle in several states, and this is the lowest that a search found in this cell."]}, "run_times": {"this_property": ["Our DFT code, r²SCAN+U single point with density of states (20 atoms, 90 k-points, 864-point k-mesh for the density of states, spin-polarised): 2.9 min on 16 vCPUs (AMD EPYC)."]}}